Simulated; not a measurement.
{"formula": "Ba2YO3F", "space_group": "P4/nmm", "property": "orbital make-up of the electronic states", "method": {"name": "r²SCAN, with Löwdin's projections of the states", "program": "our DFT code", "known_error": "In our tests on 61 crystals, our DFT code and VASP agreed within 0.05 eV on a centre and 1 point on a share nine times in ten, but another choice of orbitals often changes a share by 10 to 60% of itself, and typically moves a centre by 0.1 eV, or by 0.3 for an early metal's d and 0.7 for a metal's p."}, "notes": ["Our DFT code projects the states on free atoms' orbitals, made orthogonal by Löwdin's method, and our own script averages over energy, so counts and shares are approximate.", "A shell's centre is the mean energy of the middle 80% of its filled states, over all its element's atoms, and its marks are the means around their 10% and 90% points. Its count includes its share of the bonds, so a formally empty shell has one too.", "What a shell has below the lowest energy that is counted, as in the 2s bands of N, O and F, is left out, so its count can be short.", "Energies are from the valence-band top, and states are counted down to −12 eV, or −17 for Ba 5p. A shell may have gaps between its marks, so its centre is a mean and needn't be a level. Weight in a distant band can pull a mark far out, and the centre too.", "The shares of the highest filled and the lowest empty state are means over any states that are degenerate with them. Those within 0.3 eV can differ, since a flatter band nearby can outweigh that state.", "The rest of the states lies in shells that aren't named, such as most elements' outer s, or in no orbital, as between the atoms. Most metals' empty p shells aren't projected on, so their neighbours' counts and shares take in part of that weight.", "The empty d shell of Ba is projected on for the shares, and not for the counts.", "The d shells of Ba and Y are wide enough to take in part of the neighbours' states, so their weight in the filled states can be too high.", "These states are calculated without spin–orbit coupling, which would split Ba 5p.", "The remaining notes are on the crystal's structure and ground state.", "The gap in r²SCAN is typically 20 to 30% too narrow, by our tests."], "values": {"filled_shells": {"Ba 5p": {"electrons_per_atom": 5.9, "centre_eV": -10.95, "lower_mark_eV": -11.3, "upper_mark_eV": -10.5}, "Y 4d": {"electrons_per_atom": 1.4, "centre_eV": -1.7, "lower_mark_eV": -5.5, "upper_mark_eV": -0.7}, "O 2p": {"electrons_per_atom": 5.2, "centre_eV": -0.96, "lower_mark_eV": -1.9, "upper_mark_eV": -0.3}, "F 2p": {"electrons_per_atom": 5.8, "centre_eV": -3.67, "lower_mark_eV": -3.8, "upper_mark_eV": -3.3}}, "shares_within_0.3_eV_of_the_valence_band_top_percent": {"O 2p": 92, "Ba 5d": 3, "Y 4d": 2, "F 2p": 1, "the rest": 4}, "shares_within_0.3_eV_of_the_conduction_band_bottom_percent": {"Ba 5d": 92, "O 2p": 3, "Y 4d": 1, "the rest": 4}, "shares_of_the_highest_filled_state_percent": {"O 2p": 94, "Y 4d": 1, "F 2p": 1, "the rest": 4}, "shares_of_the_lowest_empty_state_percent": {"Ba 5d": 94, "O 2p": 2, "the rest": 4}}, "structure": {"origin_choice": 2, "cell": {"a": 4.367, "c": 13.661}, "sites": [["Ba", "2c", 0.25, 0.25, 0.1017], ["Ba", "2c", 0.25, 0.25, 0.38], ["Y", "2c", 0.25, 0.25, 0.7595], ["O", "2c", 0.25, 0.25, 0.919], ["O", "4f", 0.75, 0.25, 0.2642], ["F", "2c", 0.25, 0.25, 0.5746]], "relaxed_in": "r²SCAN", "starting_structure": "a calculated one, made by putting other elements into a structure from the Materials Project or the Crystallography Open Database and relaxing it with the learned potential PET-OMat"}, "ground_state": {"method": "r²SCAN", "program": "our DFT code", "energy_above_hull_meV_per_atom": 7, "magnetic_order": "none"}, "notes_on_the_results": {"notes": ["The highest energy at which Ba 5p holds most of the states is −10.54 eV, and the next band begins 6.65 eV above that."]}, "run_times": {"this_property": ["Our DFT code, r²SCAN single point with density of states, 2 runs (14 atoms, 108 k-points, 676-point k-mesh for the density of states): 16 to 17 s each on 16 vCPUs (AMD EPYC).", "Of these, the runs added for the analysis of the shells (methods run: r²SCAN) used 4.3 vCPU-minutes.", "Of these, the runs added for the analysis of the band edges (methods run: r²SCAN) used 4.5 vCPU-minutes.", "A calculation may also rest on runs that weren't added for it."]}}